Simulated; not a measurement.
{"formula": "In4As3P", "space_group": "P-43m", "property": "point defect", "of": {"defect": "interstitial As"}, "method": {"name": "r²SCAN+rVV10 supercell at one k-point, searched from several starting structures in PBEsol, corrected for its size, and set against HSE06's band edges, with the energies of the states that are stable or nearly so from a larger supercell of 96 atoms", "program": "VASP 6.6.1, with our DFT code for the band edges and the permittivity, and pydefect 0.10.1 for the correction", "known_error": "This sort of defect wasn't checked systematically, but donors' levels deeper than 0.1 eV were 0.4 eV from measured ones on average, and anion vacancies' 0.6 eV; formation energies were 0.5 eV off for Schottky and Frenkel pairs, nearly all in halides, and a like calculation of neutral oxygen vacancies was 0.8 eV off; those tests had no larger supercell."}, "notes": ["Charges from +3 to −3 were calculated, in a supercell of 48 atoms whose images lie 10.4 Å apart. There, at one mean-value k-point, away from Γ, VASP relaxed 47 defect structures with PBEsol, and then, with r²SCAN+rVV10, the best at each charge that the defect held. A relaxation stops, often at its first step in the second functional, once it is predicted to gain under 4 meV more in the first or 8 meV in the second, and that gain is counted. One that runs out of steps may have up to 50 meV left. The size correction (after Kumagai and Oba) uses a static permittivity of 13.9, from our DFT code's perturbation theory with r²SCAN. That functional gives this crystal a direct gap of only 0.37 eV, so the permittivity is a rough one, from a coarse k-mesh that avoids the points of high symmetry."], "caution": "Some of these results are doubtful; see the notes after them.", "structure": {"cell": {"a": 6.032}, "sites": [["In", "4e", 0.246, 0.246, 0.246], ["As", "3c", 0, 0.5, 0.5], ["P", "1a", 0, 0, 0]], "relaxed_in": "r²SCAN+rVV10", "starting_structure": "an ordered model of a disordered alloy, made by putting other elements into a structure from the Materials Project or the Crystallography Open Database and relaxing it with the learned potential PET-OMat"}, "values": {"host_band_gap_eV": 0.65, "stable_charges": [3, 1, 0], "further_charges_may_be_stable": true, "transition_levels": [{"charges": "+3/+1", "above_valence_band_eV": 0.01, "below_conduction_band_eV": 0.65}, {"charges": "+1/0", "above_valence_band_eV": 0.65, "below_conduction_band_eV": 0.0, "kind": "shallow donor"}], "formation_energy_with_fermi_level_at_valence_band_top_eV": {"+3": 2.29, "+2": 2.48, "+1": 2.3, "0": 2.94, "-1": 4.01}, "formation_energy_with_fermi_level_in_mid_gap_eV": 2.62, "growth_for_these_energies": {"favours_the_defect": "most", "chemical_potentials_from_elements_at_0_K_eV": {"As": -0.01}, "in_equilibrium_with": ["elemental P", "solid InAs from the Materials Project", "solid InP from the Materials Project"]}, "opposite_growth": {"chemical_potentials_from_elements_at_0_K_eV": {"As": -0.72}, "in_equilibrium_with": ["elemental In", "solid InAs from the Materials Project"], "adds_to_formation_energy_eV": 0.7}, "capture_of_a_carrier": {"charge_before": 3, "captures": "electron", "zero_phonon_line_eV": 0.46, "relaxation_energy_eV": 0.38, "mean_phonon_energy_meV": 13, "huang_rhys_factor": 28.7, "classical_barrier_to_nonradiative_capture_eV": 0.0, "emission_peak_if_radiative_eV": null, "emission_width_at_300_K_eV": null}}, "ground_state": {"method": "r²SCAN+rVV10", "program": "our DFT code", "energy_above_hull_meV_per_atom": 3, "magnetic_order": "none"}, "notes_on_the_results": {"notes": ["Aligned by the mean electrostatic potential, HSE06's valence-band top lies 0.16 eV below r²SCAN+rVV10's, and its conduction-band bottom 0.14 eV above r²SCAN+rVV10's, whose gap is 0.35 eV with the supercell's settings. Unless it is said below, a deep level stays put while those edges move, so its depth changes by that edge's shift.", "With r²SCAN+rVV10, VASP also relaxed the states that are stable or nearly so in a larger supercell, of 96 atoms whose images lie 14.8 Å apart, and corrected them likewise. That changed their energies by 0.00 eV at +3, +0.05 eV at +2, +0.01 eV at +1, +0.13 eV at 0 and +0.16 eV at −1. The results include those changes, while the structures, the relaxation that follows a capture and any other state's energy are the first cell's. Counting from the valence-band top, the first cell alone gave (+3/+1) at 0.00 eV; (+1/0) at 0.57 eV.", "The level (+3/+1) takes more than one electron at once (negative U), and there the charge +2 lies 0.19 eV higher. The level (+1/0) is shallow: no deeper state of its electron was found by a search that began in PBEsol, and a hydrogen-like model with a calculated band mass of 0.056 free-electron masses binds it by under 0.01 eV. No negative state was found to be stable in the gap (though the crossing (+1/−1) lies only 0.20 eV inside the conduction band).", "At a charge of +1, it has 2 As at 2.45 Å and 1 In at 2.52 Å, and one In atom has moved 1.0 Å away from it. At a charge of +3, it has 1 P at 2.54 Å and 3 As at 2.60 Å.", "At a charge of −1 it or the atoms near it can rearrange, but the best such structure that was found misses being stable by 0.41 eV where it comes nearest: it has 1 P at 2.43 Å and 3 In at 2.52 to 2.81 Å, and one P atom has moved 1.3 Å away from it.", "These energies put the crystal 3 meV per atom above its competing phases of other formulas, which is within the functional's error, so it is taken as level with them, which narrows the chemical potentials' range or fixes them. From its element at 0 K, whatever else that would form, it costs 0.02 eV less.", "At a charge of +3 the defect can capture an electron from the conduction-band bottom, which frees 0.46 eV. The atoms then move, by 5.0 amu^½ Å in mass-weighted distance, and give 0.38 eV to phonons, so the emission peaks at 0.09 eV. Of that relaxation, 0.02 eV is the correction for the cell's size, mostly for the ions' polarisation beyond it. The motion and its forces are only those within the cell. By the forces that set off that motion, the phonons' mean energy is 13 meV, and so the Huang–Rhys factor is 29. That makes the band 0.17 eV wide at half its height in the cold, and 0.33 eV at 300 K. The two states' parabolas cross 0.00 eV up, which is the classical barrier to capture without light. Any error in HSE06's gap passes into these energies. This capture is at the level (+3/+2), 0.19 eV above the valence-band top and 0.46 eV below the conduction-band bottom. That isn't among the levels above, since the state at a charge of +2 misses being stable by 0.19 eV where it comes nearest. In that state, with one unpaired electron and 51% of the atoms' spin on one As, it has 3 As at 2.51 to 2.97 Å, 1 P at 2.74 Å and 3 In at 2.92 to 3.07 Å. Stiff modes rule the phonons' mean energy, so the Huang–Rhys factor is a lower bound. By these energies so much of what the capture frees goes to phonons that it would hardly give light, so its peak and width are only for information. In our tests in GaN, this method's emission peaks were 0.15 to 0.9 eV too low.", "That near the valence-band top, and at so high a charge, (+3/+1) may not lie in the gap at all, given the error of the correction for the cell's size. The search stops at a charge of +3, though the defect has more electrons to lose. So a level may be missing, and the formation energy too high where the Fermi level is low.", "With the Fermi level at the valence-band top, the formation energy is 7.00 eV at a charge of −2 and 8.91 eV at −3. By these runs those charges are never stable, and in a larger cell the defect may not keep them.", "The level (+3/+1) lies inside r²SCAN's own valence band, and would leave the gap if it moved with that edge to HSE06's. Each charge's spin was chosen at a k-point that splits degenerate levels, and in PBEsol unless another came close there, so a higher one may be the true one. Only its likeliest places were calculated, so a lower one may have been missed. With so narrow a gap in r²SCAN the bands are far from parabolic, so the band mass is rough, and so is a shallow level's depth. Only the nearest neighbours are listed, so longer bonds may be left out.", "Another form of this crystal is 1 meV per atom lower, so this one may be unstable to a distortion that this supercell can't hold.", "The remaining notes are on the crystal's structure and ground state.", "In r²SCAN+rVV10, a gap as narrow as this crystal's is often half the real one, or less."]}, "run_times": {"this_property": ["Our DFT code, r²SCAN single point, 2 runs (8 atoms): 6 s (54 k-points) and 9 s (256 k-points) on 4 vCPUs (AMD EPYC).", "Our DFT code, r²SCAN single point with band energies, 4 runs (8 atoms, 5×5×5 k-mesh): from 6 s (bands at 2 k-points) to 11 s (bands at 4 k-points) on 4 vCPUs (AMD EPYC), summing to 37 s.", "Our DFT code, HSE06 single point with band energies (8 atoms, 5×5×5 k-mesh, bands at 2 k-points): 53 s on 16 vCPUs (AMD EPYC).", "Our DFT code, r²SCAN DFPT permittivity and Born charges with their ground state (8 atoms, 54 k-points): 2.2 min on 4 vCPUs (AMD EPYC).", "Our DFT code, r²SCAN DFPT Γ-point phonons with their ground state (8 atoms, 54 k-points): 11 min on 4 vCPUs (AMD EPYC).", "pydefect, finite-size charge corrections, 58 runs: 1 to 3 s each on 4 vCPUs, summing to 2.0 min.", "Its runs, timed or not, include those on the perfect crystal, and any on an element, but not those behind its hull of competing phases."]}}